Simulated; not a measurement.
{"formula": "RhPt12Zn3", "space_group": "P4/mmm", "property": "Bader charges", "method": {"name": "r²SCAN, with Bader's analysis of the density", "program": "our DFT code", "known_error": "In our tests on over 100 crystals, our DFT code's and VASP's mean charges of an element differed by 0.01 e in the median, and by about 0.3 e at most, in perchlorates, where our DFT code's match a calculation with all the electrons."}, "notes": ["Sites are numbered by element in the order of the structure's list, and are given only where an element's atoms differ by 0.05 e or more.", "A Bader charge is not an oxidation state: in a salt it's usually smaller, and in an alloy it also counts how the atoms share the space.", "Our own script averages the atoms' charges, and gives any maximum of the density on a bond between two like atoms of a non-metal or metalloid to those atoms.", "Electrons between the atoms, as in an electride, count as an atom's unless the density has a maximum there.", "The values leave out spin–orbit coupling.", "The remaining notes are on the crystal's structure and ground state.", "The magnetic orders were compared without spin–orbit coupling, which is strong on Rh, and can change which is lowest.", "r²SCAN can give a metal moments that are too large, or that the real one lacks, and can choose the wrong order."], "caution": "The crystal's structure or ground state is in some doubt; see the notes after the results.", "values": {"mean_charges_e": {"Rh": 0.33, "Pt": -0.23, "Zn": 0.81}, "charges_of_unlike_sites_e": {"Pt1": -0.13, "Pt2": -0.26, "Pt3": -0.26, "Pt4": -0.19, "Pt5": -0.27}, "mean_basin_volumes_Å3": {"Rh": 13.3, "Pt": 16.2, "Zn": 9.7}}, "structure": {"cell": {"a": 3.9, "c": 15.585}, "sites": [["Rh", "1a", 0, 0, 0], ["Pt", "1c", 0.5, 0.5, 0], ["Pt", "1d", 0.5, 0.5, 0.5], ["Pt", "2h", 0.5, 0.5, 0.2505], ["Pt", "4i", 0, 0.5, 0.126], ["Pt", "4i", 0, 0.5, 0.3754], ["Zn", "1b", 0, 0, 0.5], ["Zn", "2g", 0, 0, 0.2519]], "relaxed_in": "r²SCAN", "starting_structure": "a calculated one from the Alexandria database"}, "ground_state": {"method": "r²SCAN", "program": "our DFT code", "energy_above_hull_meV_per_atom": 0, "magnetic_order": "antiferromagnetic", "kind_of_order_is_decided_in_this_method": false}, "notes_on_the_results": {"notes": ["The remaining notes are on the crystal's structure and ground state.", "The magnetic order is undecided, since the lowest states are too close to rank with confidence."]}, "run_times": {"this_property": ["Our DFT code, r²SCAN single point with Bader charges (32 atoms, 576 k-points, spin-polarised): 4.1 min on 16 vCPUs (AMD EPYC)."]}}